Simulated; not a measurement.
{"formula": "K2CuCl2F2", "space_group": "Cmce", "property": "magnetic ground state among collinear orders", "method": {"name": "r²SCAN+U (U = 3 eV on Cu)", "program": "dft", "known_error": "It can choose the wrong order, or give one to a crystal that really has none, and on three antiferromagnets of divalent Cu in our tests, r²SCAN with a U made the strongest coupling 1.3 to 1.9 times the measured one. Its competing phases and elements may have used any of our builds. Put on one zero, their energies agreed within 0.13 meV per atom in nine of ten, but about one magnetic run in fifty ended in another state."}, "notes": ["The moments are spins alone, and a site's is that within a sphere whose radius is about 0.4 of its atom's shortest bond.", "In our tests on five chlorides and bromides, the gap in r²SCAN with a U was up to 1.5 eV too narrow. We have tested no fluoride, whose gap may be several eV too narrow."], "caution": "Some of these results are doubtful; see the notes after them.", "structure": {"cell": {"a": 14.712, "b": 6.18, "c": 6.18}, "sites": [["K", "8d", 0.3779, 0, 0], ["Cu", "4a", 0, 0, 0], ["Cl", "8d", 0.1581, 0, 0], ["F", "8f", 0, 0.2174, 0.2174]], "relaxed_in": "r²SCAN+U (U = 3 eV on Cu)", "starting_structure": "a calculated one from the Materials Project"}, "values": {"magnetic_order": "ferromagnetic", "kind_of_order_is_decided_in_this_method": false, "net_moment_μB_per_formula_unit": 1.0, "magnetisation_T": 0.083, "site_moments_μB": {"Cu": 0.71, "Cl": 0.06, "F": 0.06}, "list_of_orders": [{"order": "spins opposed in none of the Cu–Cu pairs at 4.37 Å and all at 7.98 Å", "energy_meV_per_magnetic_atom": -0.1}, {"order": "parallel spins", "energy_meV_per_magnetic_atom": 0}, {"order": "spins opposed in 1/4 of the Cu–Cu pairs at 4.37 Å and 1/4 at 7.98 Å", "energy_meV_per_magnetic_atom": 1.3}, {"order": "spins opposed in half of the Cu–Cu pairs at 4.37 Å and all at 7.98 Å", "energy_meV_per_magnetic_atom": 2.6}, {"order": "spins opposed in all of the Cu–Cu pairs at 4.37 Å and all at 7.98 Å", "energy_meV_per_magnetic_atom": 5.6}]}, "ground_state": {"method": "r²SCAN+U", "program": "dft", "energy_above_hull_meV_per_atom": 0}, "notes_on_the_results": {"notes": ["By their coarse meshes of k-points, the list's energies can be several meV off.", "The magnetic order is undecided, since the lowest states are too close to rank with confidence. One of them has opposed spins and no net moment, and the values are for another.", "No state is clearly lower than this one, of those found from ten collinear starts. The list's distances and energies, per Cu, are from rougher runs with fewer k-points, on the structure relaxed from parallel spins. With the full k-points, and relaxed only where that promised a gain, the best other state lies 0.1 meV per Cu lower. That is so slight that parallel spins are shown by convention. In the rougher runs, an opposed order at +2.6 meV per Cu has a gap in r²SCAN+U that is 0.07 eV wider than parallel spins'. The list leaves out further states, from +2.6 up.", "The electrons with a U may settle in several states, and this is the lowest that a search found in this cell."]}}